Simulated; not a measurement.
{"formula": "BiSbO4", "space_group": "C2/c", "property": "the optical frequencies, with the atoms that move in each", "method": {"name": "lattice dynamics at Γ, starting from the crystal as relaxed in r²SCANh", "program": "our DFT code", "run_in": "r²SCANh", "as_run": ["Our DFT code calculated the vibrations at Γ by perturbation theory in r²SCANh, for the relaxed crystal. The force constants come from a coarser k-mesh than usual, and are corrected by the change that r²SCAN shows between the two."], "in_general": "The harmonic frequencies at the zone centre of the primitive cell are calculated in the ground state's own method and magnetic order, for a metal or an insulator. They leave out the longitudinal shift, anharmonicity and the rest of the zone, so they can't show that a crystal is stable. Against 15 or more crystals' measurements, r²SCAN's and HSE06's highest frequency was typically 2 or 3% off, more if soft. Our DFT code gives the force constants, or VASP the forces on displaced atoms, from which our own scripts take them. The scripts impose the crystal's symmetry and the acoustic sum rule, and find the modes."}, "notes": ["Our DFT code calculated the vibrations at Γ by perturbation theory in r²SCANh, for the relaxed crystal. The force constants come from a coarser k-mesh than usual, and are corrected by the change that r²SCAN shows between the two."], "values": {"lowest_optical_vibration_at_Γ_in_cm⁻¹": 60, "highest_vibration_at_Γ_without_the_longitudinal_shift_in_cm⁻¹": 800}, "structure": {"cell": {"a": 12.029, "b": 4.897, "c": 5.487, "beta": 104.84}, "sites": [["Bi", "4e", 0, 0.2366, 0.25], ["Sb", "4c", 0.25, 0.25, 0], ["O", "8f", 0.0965, 0.0916, 0.9612], ["O", "8f", 0.1888, 0.461, 0.6843]], "relaxed_in": "r²SCANh", "starting_structure": "a measured one from the Crystallography Open Database"}, "notes_on_the_results": {"notes": ["Optical vibrations at Γ in cm⁻¹, each with the element that has the largest share of its kinetic energy: 60 (99% Bi), 80 (44% Bi), 125 (46% Sb), 138 (63% O), 144 (99% Bi), 158 (42% O), 161 (60% Bi), 210 (67% O), 216 (82% Sb), 233 (99% O), 256 (98% O), 265 (77% O), 271 (79% O), 279 (76% Sb), 291 (68% Sb), 332 (99% O), 342 (89% O), 379 (88% O), 400 (99% O), 406 (82% O), 424 (100% O), 428 (57% O), 461 (100% O), 475 (100% O), 523 (92% O), 589 (100% O), 615 (100% O), 638 (95% O), 649 (93% O), 685 (95% O), 723 (96% O), 741 (100% O), 800 (100% O). In a polar crystal these are the transverse frequencies.", "Each element's frequency in cm⁻¹, if one of its atoms moved in every primitive cell, all in step, with the other atoms held, as a root mean square over sites and directions: Bi 128, Sb 274 and O 483. The root mean square of all the frequencies at Γ, with the three acoustic ones as zero, is 413 cm⁻¹."]}, "run_times": {"this_calculation": ["Our DFT code, r²SCANh DFPT Γ-point phonons with their ground state (12 atoms, 30 k-points): 18 min on 16 vCPUs (AMD EPYC).", "Our DFT code, r²SCAN DFPT Γ-point phonons with their ground state, 2 runs (12 atoms): 9 s (30 k-points) and 11 s (60 k-points) on 16 vCPUs (AMD EPYC).", "Together these used 4.8 vCPU-hours."]}}